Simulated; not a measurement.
{"material": "amorphous Al₂O₃", "defect": "interstitial Ca", "method": "These results are calculated by density functional theory, in the hybrid HSE06 unless a key names another functional. The film is modelled by 6 periodic cells, with no surface, which were chosen from 8 for a low energy and a wide gap. First the learned potential PET-MAD-S 1.6 quenched them from the melt at about 60 K/ps, with springs to keep hot anions from pairing. r²SCAN then aged each by keeping whichever of over 100 local disturbances lowered it, and r²SCAN+rVV10 relaxed it to zero stress. Plain r²SCAN then relaxed its atoms once more. Each site is a random hollow of a cell. The film only relaxes about the defect, and isn't melted or annealed with it, so an impurity that was there during growth may be bonded otherwise. The search can move the defect by a bond or more, and to another place at each charge. Our plane-wave PAW DFT code relaxed each charge at fixed volume and spin, first in r²SCAN (500 eV) from distorted starts and from the neighbouring charges' structures, and then in HSE06 (450 eV) from the best of those, at the k-point (¼, ¼, ¼), with Γ too for the band edges. Spin–orbit coupling and zero-point motion are left out. Charged cells have Kumagai and Oba's correction, and vertical levels that of Gake et al., both in our own code, with the film's dielectric constants from perturbation theory in r²SCAN, at Γ in one to three of its cells.", "known_error": "In our tests, mostly on vacancies, H and main-group guests in oxides and nitrides, a site's thermodynamic level in HSE06 moved by 0.05 eV in VASP at the same structures (root mean square), by 0.2 in a cell four times as large, and by 0.2 with 60% more starts, which moved a mean of six sites by 0.1. Most hardly moved, and a few by 1 eV or more. Those starts moved HSE06's vertical levels by 0.4 eV, and formation energies in both HSE06 and r²SCAN by 0.2, apart from two sites in Si₃N₄. Where we compared them, HSE06's gaps of such cells lay from about 1.5 eV under measured ones (SiO₂ and AlN) to about 1 over (Nb₂O₅), so whether a level near an edge is in a real film's gap isn't settled.", "check_against_measurements": "In HSE06, eleven vertical levels in amorphous oxides were 0.9 eV from measured absorption, photoemission and detrapping energies (root mean square), which misses our bar of 0.6, though an absorption also has the attraction that these leave out. The error in a change was 1.2 eV, against 2.1 for predicting none. HSE06's thermodynamic levels in two silicate glasses failed against redox potentials in melts: under 80% of pairs were in order, and changes were worse than predicting none. A melt compensates each charge and these cells don't, and the errors follow the defect's charge, by about 1 eV for each unit.", "definitions": "A level is the Fermi level at which two relaxed charges are equal in energy, whatever barrier lies between them. A vertical level keeps the atoms of its first charge, and has no attraction between electron and hole. Each method's edges are its own highest filled and lowest empty levels of the same cell with nothing added. They can be tail states, and they and the film's own traps can lie on the miscoordinated atoms that a fast quench leaves. U is the level at which a charge gains an electron less that at which it loses one. It is given only at sites where every carrier is on or beside the defect, and the spin on the Ca changes in both steps with no bond between anions made or broken, so its mean needn't be the difference of the mean levels. A carrier counts as spread if under about half of it lies in a sphere of 15 atoms' volume. So small a cell can't hold a shallow, hydrogen-like state. A state with no unpaired electron is spin-restricted. Each method has its own state of each charge, which is the lowest that it found, except that one with a spread carrier has to be 0.7 eV lower to count, and one with a carrier trapped elsewhere 0.5 eV. Charges that weren't tried can be lower, as the film itself can trap further carriers. A bond is any contact within 0.45 Å of the covalent radii's sum that no third atom bridges at over 80°. Formation energies have the Fermi level at the method's own valence edge, and exchange atoms with fcc Ca. They leave out what the glass itself gained, where undoing the defect shows a gain. If the Ca held all the change, its formal valence would be the charge. An atom's spin or share is that in its Voronoi cell.", "charges_tried": ["+2", "+1", "0"], "site": "6 of 6", "place_angstrom": [4.8, 0.71, 0.83], "the_host_cells_atoms_by_number_of_bonds_in_r2scan": {"Al": {"4": 23, "5": 18, "6": 3}, "O": {"2": 2, "3": 60, "4": 4}}, "structure_before_relaxing_made_from_the_r2scan_host": {"lattice_angstrom": [[10.379, -0.126, -0.168], [-0.122, 10.994, 0.298], [-0.164, 0.294, 10.325]], "positions_angstrom": {"Al1": [9.37, 5.5, 9.98], "Al2": [4.65, 4.14, 8.92], "Al3": [6.24, 9.67, 0.53], "Al4": [5.31, 1.0, 8.33], "Al5": [2.15, 4.43, 6.67], "Al6": [9.16, 10.41, 7.39], "Al7": [10.15, 7.38, 1.06], "Al8": [6.72, 7.25, 6.27], "Al9": [5.57, 5.66, 3.26], "Al10": [0.75, 8.6, 6.04], "Al11": [1.83, 10.7, 7.97], "Al12": [3.55, 9.36, 9.43], "Al13": [1.16, 7.33, 8.89], "Al14": [2.05, 1.73, 5.33], "Al15": [7.47, 1.43, 6.8], "Al16": [10.28, 11.08, 3.56], "Al17": [8.65, 8.2, 3.78], "Al18": [3.04, 5.98, 4.01], "Al19": [3.95, 3.55, 1.84], "Al20": [4.0, 6.62, 7.93], "Al21": [2.92, 0.42, 2.65], "Al22": [7.67, 2.97, 0.29], "Al23": [0.22, 1.63, 0.87], "Al24": [8.01, 4.48, 5.14], "Al25": [8.55, 0.62, 9.44], "Al26": [1.61, 8.7, 3.57], "Al27": [1.1, 4.72, 2.21], "Al28": [7.91, 8.29, 9.04], "Al29": [9.87, 2.8, 3.22], "Al30": [7.86, 5.78, 2.03], "Al31": [0.35, 6.05, 4.68], "Al32": [4.38, 8.55, 2.34], "Al33": [7.7, 0.39, 2.15], "Al34": [0.78, 10.07, 10.88], "Al35": [10.03, 5.36, 7.37], "Al36": [4.69, 3.72, 5.64], "Al37": [6.99, 10.04, 4.84], "Al38": [2.98, 2.4, 10.17], "Al39": [3.97, 9.02, 6.15], "Al40": [5.11, 0.81, 4.88], "Al41": [5.52, 6.89, 0.17], "Al42": [7.06, 4.31, 7.69], "Al43": [6.58, 2.65, 3.2], "Al44": [0.52, 2.28, 8.1], "O45": [4.55, 5.19, 4.71], "O46": [7.18, 8.22, 4.81], "O47": [6.41, 8.48, 9.95], "O48": [0.77, 9.97, 4.61], "O49": [6.97, 5.53, 6.29], "O50": [1.69, 1.3, 7.05], "O51": [0.57, 3.09, 1.83], "O52": [8.92, 2.34, 10.09], "O53": [8.6, 4.95, 8.4], "O54": [5.81, 9.51, 2.21], "O55": [10.44, 4.52, 3.46], "O56": [5.61, 1.06, 6.58], "O57": [8.2, 3.13, 3.87], "O58": [7.76, 3.13, 6.46], "O59": [5.17, 9.98, 5.28], "O60": [2.89, 7.78, 8.69], "O61": [2.81, 4.63, 2.67], "O62": [3.76, 3.77, 0.11], "O63": [8.71, 7.18, 10.12], "O64": [7.9, 10.87, 6.22], "O65": [0.64, 3.85, 7.33], "O66": [8.39, 4.48, 0.94], "O67": [7.63, 10.67, 0.83], "O68": [3.2, 5.08, 7.87], "O69": [5.5, 3.97, 2.48], "O70": [1.29, 2.3, 9.73], "O71": [0.74, 8.18, -0.24], "O72": [4.92, 7.58, 6.72], "O73": [1.93, 5.6, 5.42], "O74": [5.42, 2.56, 4.56], "O75": [4.33, 7.06, 3.25], "O76": [9.32, 1.2, 2.35], "O77": [6.41, 3.8, 9.38], "O78": [3.05, 9.62, 2.83], "O79": [6.94, 1.99, 1.59], "O80": [3.31, 0.85, 4.36], "O81": [7.06, 1.18, 8.53], "O82": [4.19, 8.06, 0.6], "O83": [9.46, 1.14, 7.66], "O84": [2.98, 3.16, 5.77], "O85": [8.5, 10.0, 3.59], "O86": [2.47, 8.45, 5.41], "O87": [6.21, 6.28, 1.62], "O88": [0.34, 5.85, 1.19], "O89": [2.14, 10.47, 9.74], "O90": [10.05, 7.63, 4.68], "O91": [1.61, 6.89, 3.4], "O92": [10.93, 8.78, 1.91], "O93": [3.58, 1.74, 1.61], "O94": [5.32, 3.91, 7.24], "O95": [10.02, 11.2, 10.48], "O96": [4.12, 2.17, 8.88], "O97": [3.39, 10.0, 7.56], "O98": [0.5, 5.73, 9.14], "O99": [4.87, 10.58, 9.69], "O100": [1.16, 11.48, 2.37], "O101": [6.63, 0.63, 3.67], "O102": [5.1, 6.08, 9.18], "O103": [7.79, 7.94, 7.4], "O104": [0.53, 7.24, 7.24], "O105": [0.4, 9.88, 7.29], "O106": [7.31, 5.49, 3.72], "O107": [0.53, 1.77, 4.43], "O108": [8.49, 9.93, 8.92], "O109": [8.81, 7.24, 2.33], "O110": [9.52, 5.26, 5.68], "Ca111": [4.8, 0.71, 0.83]}}, "gap_in_hse06_ev": 5.28, "gap_in_r2scan_ev": 4.16, "levels": [{"charges": "+2/+1", "above_valence_edge_in_hse06_ev": 4.42, "below_conduction_edge_in_hse06_ev": 0.86, "above_valence_edge_in_r2scan_ev": 3.48, "notes_on_hse06": ["Here a carrier lies mainly on the film's atoms beyond the defect's first neighbours at charge +1, in a trap that the film has anyway or that the defect made."]}, {"charges": "+1/0", "above_valence_edge_in_hse06_ev": 4.54, "below_conduction_edge_in_hse06_ev": 0.74, "above_valence_edge_in_r2scan_ev": 3.78, "notes_on_hse06": ["Here a carrier lies mainly on the film's atoms beyond the defect's first neighbours at charge +1, in a trap that the film has anyway or that the defect made."]}], "vertical_levels": [{"from_charge": "0", "to_charge": "+1", "above_valence_edge_in_hse06_ev": 2.92, "below_conduction_edge_in_hse06_ev": 2.35}], "states_in_hse06": [{"charge": "+2", "unpaired_electrons": 0, "lowest_of_the_charges_tried_at_fermi_levels": "below 4.42 eV", "formation_energy_in_r2scan_ev": -5.39, "correction_included_in_hse06_ev": 1.34, "bonds_of_the_added_Ca": "O at 2.25, O at 2.28, O at 2.40, O at 2.43, O at 2.44, O at 2.46, O at 2.48 Å", "unpaired_electrons_tried_in_either_method": [0], "starts": {"HSE06": 1, "r²SCAN": 8}, "largest_force_ev_per_angstrom": 0.023, "relaxed_positions_of_atoms_that_moved_over_0.15_angstrom": {"Al2": [4.61, 4.34, 8.88], "Al3": [6.28, 9.52, 0.6], "Al4": [5.01, 0.56, 7.99], "Al9": [5.45, 5.58, 3.2], "Al12": [3.45, 9.33, 9.66], "Al19": [3.81, 3.5, 1.73], "Al22": [7.81, 3.15, 0.29], "Al24": [8.08, 4.37, 5.22], "Al33": [7.8, 0.48, 2.25], "Al34": [0.74, 10.19, 11.05], "Al38": [2.82, 2.28, 9.97], "Al40": [5.21, 0.85, 4.69], "Al43": [6.72, 3.1, 3.19], "Al44": [0.39, 2.3, 7.99], "O54": [5.81, 9.32, 2.23], "O56": [5.58, 1.09, 6.41], "O57": [8.36, 3.01, 3.99], "O60": [2.86, 7.92, 8.65], "O62": [3.72, 3.59, -0.04], "O67": [7.4, 10.84, 0.88], "O69": [5.34, 3.97, 2.31], "O70": [1.13, 2.27, 9.63], "O71": [0.85, 8.24, -0.1], "O74": [5.59, 2.64, 4.49], "O79": [7.11, 2.21, 1.67], "O80": [3.39, 0.92, 4.22], "O81": [6.81, 1.03, 8.49], "O82": [4.12, 7.94, 0.67], "O92": [10.82, 8.82, 2.04], "O93": [3.61, 1.63, 1.43], "O95": [9.86, 11.18, 10.52], "O96": [3.99, 1.79, 8.8], "O97": [3.54, 10.26, 7.59], "O99": [4.85, 10.46, 9.82], "O100": [1.2, 11.39, 2.21], "O101": [6.62, 0.49, 3.57], "O106": [7.18, 5.07, 3.61], "O107": [0.66, 1.75, 4.33], "Ca111": [5.71, 1.35, 0.14]}}, {"charge": "+1", "unpaired_electrons": 1, "carriers": "some trapped elsewhere in the film", "lowest_of_the_charges_tried_at_fermi_levels": "above 4.42 eV and below 4.54 eV", "formation_energy_in_r2scan_ev": -1.91, "correction_included_in_hse06_ev": 0.48, "bonds_of_the_added_Ca": "O at 2.24, O at 2.29, O at 2.39, O at 2.46, O at 2.53, O at 2.59 Å", "atoms_with_most_spin": [{"atom": "Al21", "spin": 0.39, "from_the_added_atom_angstrom": 2.9, "bonds": "O at 1.78, O at 1.84, O at 1.87, O at 2.00 Å"}, {"atom": "Ca111", "spin": 0.19}], "unpaired_electrons_tried_in_either_method": [1], "starts": {"HSE06": 1, "r²SCAN": 18}, "largest_force_ev_per_angstrom": 0.043, "relaxed_positions_of_atoms_that_moved_over_0.15_angstrom": {"Al2": [4.71, 4.29, 8.9], "Al3": [6.39, 9.46, 0.48], "Al4": [5.25, 0.85, 8.22], "Al16": [10.46, 11.13, 3.53], "Al21": [3.06, 0.33, 2.63], "Al33": [7.87, 0.35, 2.22], "Al34": [0.82, 10.14, 11.02], "Al38": [2.86, 2.56, 10.07], "O47": [6.48, 8.31, 9.91], "O54": [5.71, 9.49, 2.07], "O78": [2.96, 9.46, 2.84], "O92": [10.8, 8.81, 1.99], "O93": [3.44, 1.94, 1.51], "O96": [4.15, 1.94, 9.08], "O99": [4.97, 10.46, 9.7], "Ca111": [5.31, 0.79, 0.84]}}, {"charge": "0", "unpaired_electrons": 0, "carriers": "on or beside the defect", "lowest_of_the_charges_tried_at_fermi_levels": "above 4.54 eV", "formation_energy_in_r2scan_ev": 1.87, "bonds_of_the_added_Ca": "O at 2.24, O at 2.26, O at 2.45, O at 2.52, O at 2.64, O at 2.72, Al at 2.81 Å", "other_minima": [{"uncorrected_energy_over_this_in_hse06_ev": 0.89, "unpaired_electrons": 2, "carriers": "some trapped elsewhere in the film"}], "unpaired_electrons_tried_in_either_method": [0, 2], "starts": {"HSE06": 2, "r²SCAN": 21}, "largest_force_ev_per_angstrom": 0.044, "relaxed_positions_of_atoms_that_moved_over_0.15_angstrom": {"Al2": [4.72, 4.29, 8.88], "Al3": [6.37, 9.5, 0.47], "Al4": [5.24, 0.91, 8.22], "Al16": [10.57, 11.18, 3.56], "Al19": [3.92, 3.7, 1.73], "Al21": [3.17, 0.24, 2.82], "Al26": [1.47, 8.63, 3.62], "Al33": [7.9, 0.32, 2.22], "Al34": [0.85, 10.15, 11.07], "Al38": [2.86, 2.67, 10.03], "Al40": [5.01, 0.75, 4.66], "O54": [5.7, 9.47, 2.07], "O62": [3.78, 4.0, -0.03], "O70": [1.18, 2.45, 9.69], "O71": [0.84, 8.22, -0.12], "O76": [9.46, 1.14, 2.37], "O78": [2.92, 9.36, 2.86], "O80": [3.14, 0.64, 4.68], "O85": [8.37, 9.9, 3.53], "O92": [10.77, 8.8, 2.0], "O93": [3.41, 2.05, 1.39], "O96": [4.14, 2.05, 9.02], "O100": [1.36, 11.41, 2.36], "Ca111": [5.21, 0.79, 0.98]}}]}